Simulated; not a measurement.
{"title": "Selective deposition: MoO₂Cl₂ [dichlorodioxomolybdenum] on a layer of the inhibitor aniline on bare Pt(111)", "layer": {"each_molecule_binds_by": "aniline → aniline*", "molecules_in_the_full_cell": 3, "molecules_per_nm2": 1.8, "note": "The layer is taken as given here, whether or not it would form and last at a process's temperature."}, "notation": "A star marks what is bound to the surface, and an inhibitor's group is written as its formula in square brackets.", "series": [{"series": "Selective deposition: MoO₂Cl₂ [dichlorodioxomolybdenum] on a layer of aniline on each surface", "what_changes": "the surface"}, {"series": "Selective deposition: each precursor on a layer of aniline on bare Pt(111)", "what_changes": "the precursor"}, {"series": "Selective deposition: MoO₂Cl₂ [dichlorodioxomolybdenum] on a layer of each inhibitor on bare Pt(111)", "what_changes": "the inhibitor"}], "method": {"slab": "The slab was cut from the bulk crystal, with 4 atomic layers. The lowest 2 are held at the bulk's places. Its pattern was then repeated in a wider cell. Learned potentials proposed the layer's packing. For this record DFT relaxed all but the 50 held atoms of the slab's 142 (Pt₁₀₀C₁₈H₂₁N₃), in a periodic cell of 13.88 by 13.88 Å at 120° (1.67 nm²) that is 25 Å high. Those atoms and that height are the full layer's.", "dft": "Plane-wave PAW DFT, with a cutoff of 570 eV (around which the plane waves fade out), a 2×2 mesh of k-points shifted from Γ by 0.5 and 0.5 of a step, Gaussian smearing of 0.2 eV and a dipole correction. Each gas is one molecule in a box, at the same cutoff. Structures were converged on r²SCAN+rVV10's own forces, to 0.05 eV/Å, or at worst 0.1, unless a doubt says otherwise, by our optimiser, in which a learned potential only chooses the next point. Each energy is then a single point with a search for lower electronic states, magnetic ones included. The values in optB88-vdW and rev-vdW-DF2 are such single points on r²SCAN+rVV10's structures, and not those methods' own minima or saddles.", "search": "The structures were proposed by the potential PET-MAD (PET-MAD-S 1.6, learned from r²SCAN without spin), with D3(BJ) added. For binding, the whole precursor was dropped on the layer from up to 32 starts, and the lowest were briefly annealed with the layer. A reaction's own start counts as bound too, unless the potential's way in to it has a hump that would hinder it. A lower start behind such a hump is noted, or listed as a reaction if it binds by over 1.8 eV. Each search's energies count from the lowest, in DFT, of a few forms of the layer alone, among them any lower one that it had itself made. These reactions were searched, unless a note says otherwise: the sort that is fastest on the clean face and up to two others, at the roomiest places that the layer leaves, and the likeliest of a few sorts of attack on the inhibitor. For each, the precursor was lowered into the layer from up to 32 starts, held with its bonds half made, and annealed. The lowest structures were climbed to saddles, or scanned along those bonds. Where the top was low, the precursor was also drawn back out by stages, to look for a higher point on its way in. DFT then converged the best path's top and its products, but didn't follow the path between them. A saddle has a negative curvature in DFT along the reacting bonds, and may have soft unstable motions besides. Where none was reached, the top is a structure that springs held, without the springs' energy, which can lie above or below the true saddle. Where the way in has a top too, the values are for the one whose free energy at 500 K is estimated to be higher, and each rate takes whichever is higher by its own method and temperature. A second learned potential also annealed some of the best structures, and its structure is used where DFT found that clearly lower. A lower pose or path, or another reaction altogether, may exist.", "states": "All of these are r²SCAN+rVV10's, unless a key names another method. An atom's number is its place in the cell, and a bonded neighbour is any atom within about 1.3 times the sum of the covalent radii, which at a saddle can be a mere contact. Energies count from the surface before the step, with any arriving gas far away. The dipole is the whole cell's, and is positive where its positive end is on top. The room above a site is the mean distance to the inhibitors' nearest heavy atom from points 1.5, 3 and 4.5 Å above it, each counted up to 6 Å. Positions are those of the precursor and the atoms that hold it, with the vacuum along +z.", "rates": "Rates are by transition-state theory, from each named method's energies on r²SCAN+rVV10's structures, with a value for each temperature. The spread is the range of the methods' logarithms. rev-vdW-DF2 and optB88-vdW are close kin, so their agreement shows little. Gases are ideal, with their translation, rigid rotation, symmetry number and spin. Vibrations from the clean face are r²SCAN+rVV10's harmonic ones for the same sort of state without the inhibitor, so they leave out any entropy that crowding takes. Estimated vibrations come from a rule of ours, which turns a gas's rigid motions into soft vibrations and is fitted to calculated ones, so their prefactors are only typical ones. On 919 calculated states, most of them outside that fit, it misses the free energy's thermal part by 12% on average (about 13-fold in a rate at 280 °C), and by far more with bulky ligands, so it's shifted to match a like calculated state where there is one. Every site is taken to cover 0.2 nm², to match the calculated one, to ignore its neighbours and to trap each molecule that strikes it while it's empty. Desorption follows from that by detailed balance. “At once” marks a constant over kT/h, about 10¹³ s⁻¹, where this theory fails and no spread is given. A reaction's rate is how fast an unreacted site is converted for good, if that were its only reaction. A product can fall back until its by-product leaves, or until a further step uses it up, which is assumed to take a second. Only the time that a site spends unreacted is counted, so a rate can exceed that step's. A reaction with no barrier, whose product lies below the bound molecule, is taken straight from the gas, with no wait as that molecule, so its rate is an upper limit. The rate includes the wait for a molecule, so it can't exceed the collisions, and methods that all reach that limit may still differ on the barrier. Tunnelling, other conformers and a weakly bound molecule's free gliding are left out, so the spread isn't the whole error. These are single steps on an ideal face, and not rates of growth."}, "known_errors": ["This method's transition states missed our check against measurements: r²SCAN+rVV10 put 18 of 19, mostly of small molecules on silicon and metals, lower against the gas than experiments do, and was off by 0.38 eV on average (76% of their mean size, or 3.7 decades in a rate at 250 °C), and rev-vdW-DF2 by 0.30 eV (59%). A second check judged r²SCAN+rVV10's mean errors by pass marks that we fixed beforehand. Its measurements are mostly of small molecules, and its desorptions mostly of weakly bound ones, near 200 K. The 55 free-energy barriers to desorption from metals were 22% off, mostly too high, which passes, but is no better than guessing one value for all (rev-vdW-DF2 was 30% off, mostly too low, and misses). Without Au and Ag r²SCAN+rVV10's error is 32%, which would miss. The 31 on bare oxides and graphite were 18% off, which passes (rev-vdW-DF2 was 29% off, and misses). The 20 prefactors of desorption were 1.5 decades off, mostly too high, which only just passes, but is no better than guessing one value for all. The 16 free-energy barriers to a first reaction on metals were 26% off, mostly too low, which misses (rev-vdW-DF2 was 26% off, mostly too low, and misses). The 14 free-energy barriers to a layer's decomposition on metals were 51% off, mostly too high, which misses, and is no better than guessing one value for all (rev-vdW-DF2 was 50% off, and misses). The worst was four times too high, in a perfect layer that left its fragments no free site, and 3 more layers gave no value. The 10 chances that a precursor reacts at a collision were 4.2 decades off, too high in 8, which misses, and is no better than guessing one value for all (rev-vdW-DF2 was 4.0 decades off, too high in 8, and misses). About half of those references are our estimates from the dose that saturates a face, whereas the calculation is for its best site. The 12 chances that H₂ or CH₄ reacts at a collision with a metal were 1.6 decades off, too high in 12, which passes (rev-vdW-DF2 was 1.0 decades off, too high in 10, and passes). The 43 full layers' densities were 27% off, which misses. On metals the outcome was right for 42 of 43 molecules that react on heating, and 18 of 27 that leave whole, which misses. Another 5 of its slowest cases hadn't ended. No rate was checked for a precursor of Mo, Ru or Hf, on a native oxide, or for any precursor on a layer.", "The layer is one packing in a small periodic cell, on an ideal slab, and a missing molecule repeats in every cell. A real layer has a range of gaps, and boundaries and dirt, and can spread aside to make room. A co-reactant can also change it, as by hydrolysing a silane's remaining ligands. So these numbers don't say whether a real film grows. No barrier in a layer has been checked against a measurement.", "Forty cases on layers were searched again, from another seed and with twice the effort. In r²SCAN+rVV10, 76 bound states moved by 0.06 eV on average (5% of the binding), and three were lower by 0.2 to 0.9 eV. 126 reactions' tops moved by 0.15 eV (13% of their mean distance from the gas's level): 12 were lower by 0.2 to 1.3 eV, and 14 higher by 0.2 to 1.0. So the fastest rate at 250 °C moved over a hundredfold on 17 of 75 faces. Both searches share their potentials and their rules for sites, and can miss the same path.", "Outside the rates, energies are electronic ones, extrapolated to no smearing, with no zero-point, thermal or entropy terms and no spin–orbit coupling. They hold for this slab and coverage, and the slab's size wasn't varied for this case.", "These are calculated steps on ideal slabs, and no forecast of whether or where a film grows, even where the methods agree. A rule that we built on such steps called 22 of 50 published cases of selective deposition rightly (44%), where always saying “no selectivity” gets 25."], "on_the_full_layer": {"the_layer_alone": {"room_above_the_roomiest_site_Å": 3.3, "work_function_eV": 3.66, "dipole_e_Å": 2.0}, "binding": {"value": {"quantity": "adsorption energy of the whole precursor, which is negative where it binds", "eV": {"r²SCAN+rVV10": -1.49, "optB88-vdW": -1.27, "rev-vdW-DF2": -1.1}, "agreement": "The slab's 3 methods with dispersion agree on the sign, and span 0.39 eV, or 26% of r²SCAN+rVV10's value."}, "held_by": "bonding of its Mo to the face's Pt, bonding of its Cl to the face's Pt, bonding of its O to the face's Pt and hydrogen bonding of its O to an inhibitor's H", "shortest_distances_Å": {"its O to the face's Pt": 2.31, "its Cl to the face's Pt": 2.41, "its Mo to the face's Pt": 2.52}, "height_of_its_Mo_above_the_undisturbed_layer's_highest_heavy_atom_Å": -0.4, "bader_charge_of_the_bound_molecule_e": -0.66}, "reactions": [{"sort": "scission of its Mo–Cl bond", "equation": "MoO₂Cl₂ → MoO₂Cl* + Cl*", "outcome": "DFT converged a saddle. On the way in between the inhibitors, the potential found no hump that lay above both its own top of the reaction and a level 1.1 eV under the gas. That top lies below the bound precursor, so no barrier from there was found.", "doubts": ["Some of these results are doubtful; see the notes after them."], "values": [{"quantity": "energy of the saddle, from the layer and the gas apart", "eV": {"r²SCAN+rVV10": -1.63, "optB88-vdW": -1.36, "rev-vdW-DF2": -1.22}, "agreement": "The slab's 3 methods with dispersion agree on the sign, and span 0.41 eV, or 25% of r²SCAN+rVV10's value."}, {"quantity": "that top less the same reaction's on the clean face, each from its own reactants apart, in its own cell and at its own best site, which needn't be the same one", "eV": {"r²SCAN+rVV10": -0.04, "optB88-vdW": -0.25, "rev-vdW-DF2": -0.13}, "agreement": "The slab's 3 methods with dispersion agree on the sign, and span 0.21 eV, about a value near zero."}, {"quantity": "reaction energy with all the products on the surface, from the layer and the gas apart", "eV": {"r²SCAN+rVV10": -1.9, "optB88-vdW": -1.65, "rev-vdW-DF2": -1.51}, "agreement": "The slab's 3 methods with dispersion agree on the sign, and span 0.39 eV, or 21% of r²SCAN+rVV10's value."}], "states": [{"state": "the reaction's top", "energy_eV": -1.63, "lengths_Å": {"Mo143–Cl147": 3.26, "Mo143–Pt93": 2.46, "Cl147–Pt88": 2.36}, "height_of_its_Mo_above_the_undisturbed_layer's_highest_heavy_atom_Å": -0.3, "bonded_neighbours_Å": {"Pt88": "Cl147 2.36, 9 Pt at 2.70 to 2.93", "Pt93": "Mo143 2.46, 9 Pt at 2.70 to 2.97", "Mo143": "O145 1.69, O144 1.72, Cl146 2.32, Pt93 2.46", "Cl147": "Pt88 2.36"}, "bader_charges_e": {"Pt88": 0.11, "Pt93": -0.29, "Mo143": 2.25, "Cl147": -0.51}, "work_function_eV": 4.32, "dipole_e_Å": 1.4}, {"state": "the products on the surface", "energy_eV": -1.9, "lengths_Å": {"Mo143–Cl147": 4.32, "Mo143–Pt93": 2.66, "Cl147–Pt88": 2.32}, "height_of_its_Mo_above_the_undisturbed_layer's_highest_heavy_atom_Å": -0.5, "bonded_neighbours_Å": {"Pt88": "Cl147 2.32, 9 Pt at 2.70 to 2.90", "Pt93": "Mo143 2.66, 9 Pt at 2.69 to 2.94", "Mo143": "O144 1.71, O145 1.72, Cl146 2.33, Pt97 2.59, Pt93 2.66, Pt96 3.27", "Cl147": "Pt88 2.32"}, "bader_charges_e": {"Pt88": 0.13, "Pt93": -0.23, "Mo143": 2.22, "Cl147": -0.48}, "work_function_eV": 4.28, "dipole_e_Å": 1.43}], "positions_Å": {"the reaction's top": "Pt88 8.46 1.58 12.95; Pt93 11.16 1.61 13.04; Mo143 11.90 1.47 15.39; O144 13.46 2.17 15.47; O145 12.10 -0.14 15.86; Cl146 10.99 2.51 17.25; Cl147 8.64 1.46 15.30"}, "notes_on_the_results": {"doubts": ["Its saddle wasn't followed down to the reactants and the products."]}}], "not_searched": ["No further reaction was searched, since in the learned potential the precursor reacts freely with the face itself."], "rates": {"celsius": [250, 400, 550], "gas_pressure_Pa": 10, "log10_collisions_with_a_site_per_second": [4.2, 4.2, 4.1], "the_whole_molecule": {"vibrations": "estimated", "entropy_of_adsorption_J_per_mol_K_at_400_C_and_1_bar": -181, "desorption": {"log10_prefactor_per_second_at_400_C": 17.4, "arrhenius_activation_energy_eV_at_400_C": {"r²SCAN+rVV10": 1.41, "rev-vdW-DF2": 1.03, "optB88-vdW": 1.2}, "log10_rate_constant_per_second": {"r²SCAN+rVV10": [3.7, 6.8, 8.7], "rev-vdW-DF2": [7.4, 9.7, 11.1], "optB88-vdW": [5.8, 8.4, 10.0], "spread": [3.7, 2.9, 2.4]}}, "log10_share_of_sites_taken_if_it_did_not_react": {"r²SCAN+rVV10": [-0.1, -2.6, -4.6], "rev-vdW-DF2": [-3.2, -5.5, -7.0], "optB88-vdW": [-1.6, -4.3, -5.9], "spread": [3.1, 2.9, 2.4]}}, "reactions": [{"equation": "MoO₂Cl₂ → MoO₂Cl* + Cl*", "note": "By r²SCAN+rVV10 at 250 °C its product mostly falls back, so its rate rests on the assumed further step, and would be higher if that is quicker.", "vibrations": "from the clean face and estimated", "over_its_transition_state_from_the_bound_molecule": {"log10_rate_constant_per_second": {"r²SCAN+rVV10": ["at once", "at once", "at once"], "rev-vdW-DF2": ["at once", "at once", "at once"], "optB88-vdW": ["at once", "at once", "at once"]}}, "log10_reverse_rate_constant_per_second": {"r²SCAN+rVV10": [10.1, 10.7, 11.1], "rev-vdW-DF2": [9.9, 10.5, 10.9], "optB88-vdW": [9.9, 10.5, 10.9], "spread": [0.2, 0.2, 0.2]}, "log10_rate_of_first_reaching_its_product_per_site_per_second": {"r²SCAN+rVV10": [4.2, 4.2, 4.1], "rev-vdW-DF2": [4.2, 4.2, 4.1], "optB88-vdW": [4.2, 4.2, 4.1], "spread": [0.0, 0.0, 0.0]}, "log10_rate_per_site_per_second": {"r²SCAN+rVV10": [3.7, 0.5, -1.9], "rev-vdW-DF2": [0.6, -2.4, -4.3], "optB88-vdW": [2.0, -1.4, -3.5], "spread": [3.1, 2.9, 2.4]}}]}}, "on_the_layer_with_one_molecule_missing": {"the_layer_alone": {"room_above_the_roomiest_site_Å": 5.9, "work_function_eV": 4.1, "dipole_e_Å": 1.59}, "binding": {"value": {"quantity": "adsorption energy of the whole precursor, which is negative where it binds", "eV": {"r²SCAN+rVV10": -2.08, "optB88-vdW": -1.75, "rev-vdW-DF2": -1.63}, "agreement": "The slab's 3 methods with dispersion agree on the sign, and span 0.45 eV, or 22% of r²SCAN+rVV10's value."}, "held_by": "bonding of its Mo to the face's Pt, bonding of its Cl to the face's Pt, bonding of its O to the face's Pt and hydrogen bonding of its O to an inhibitor's H", "shortest_distances_Å": {"its O to the face's Pt": 2.19, "its Cl to the face's Pt": 2.37, "its Mo to the face's Pt": 2.5}, "height_of_its_Mo_above_the_undisturbed_layer's_highest_heavy_atom_Å": -0.4, "bader_charge_of_the_bound_molecule_e": -0.52}, "reactions": [{"sort": "scission of its Mo–Cl bond", "equation": "MoO₂Cl₂ → MoO₂Cl* + Cl*", "outcome": "DFT converged a saddle, which in the learned potential leads from the whole precursor to the products. On the way in between the inhibitors, the potential found no hump that lay above both its own top of the reaction and a level 1.1 eV under the gas.", "values": [{"quantity": "energy of the saddle, from the layer and the gas apart", "eV": {"r²SCAN+rVV10": -1.9, "optB88-vdW": -1.52, "rev-vdW-DF2": -1.43}, "agreement": "The slab's 3 methods with dispersion agree on the sign, and span 0.47 eV, or 25% of r²SCAN+rVV10's value."}, {"quantity": "barrier, from the bound precursor to the saddle", "eV": {"r²SCAN+rVV10": 0.18, "optB88-vdW": 0.22, "rev-vdW-DF2": 0.21}, "agreement": "The slab's 3 methods with dispersion span 0.04 eV, or 22% of r²SCAN+rVV10's value."}, {"quantity": "that top less the same reaction's on the clean face, each from its own reactants apart, in its own cell and at its own best site, which needn't be the same one", "eV": {"r²SCAN+rVV10": -0.31, "optB88-vdW": -0.42, "rev-vdW-DF2": -0.33}, "agreement": "The slab's 3 methods with dispersion agree on the sign, and span 0.11 eV, or 35% of r²SCAN+rVV10's value."}, {"quantity": "reaction energy with all the products on the surface, from the layer and the gas apart", "eV": {"r²SCAN+rVV10": -2.29, "optB88-vdW": -2.03, "rev-vdW-DF2": -1.89}, "agreement": "The slab's 3 methods with dispersion agree on the sign, and span 0.40 eV, or 17% of r²SCAN+rVV10's value."}], "states": [{"state": "the reaction's top", "energy_eV": -1.9, "lengths_Å": {"Mo129–Cl133": 3.56, "Mo129–Pt97": 2.45, "Cl133–Pt79": 3.22}, "height_of_its_Mo_above_the_undisturbed_layer's_highest_heavy_atom_Å": -0.5, "bonded_neighbours_Å": {"Pt79": "9 Pt at 2.71 to 2.83", "Pt97": "Mo129 2.45, 9 Pt at 2.73 to 2.94", "Mo129": "O131 1.69, O130 1.77, Cl132 2.29, Pt97 2.45, Pt93 3.05, Pt96 3.16", "Cl133": "Pt99 2.36"}, "bader_charges_e": {"Pt79": -0.01, "Pt97": -0.27, "Mo129": 2.21, "Cl133": -0.45}, "work_function_eV": 4.54, "dipole_e_Å": 1.2}, {"state": "the products on the surface", "energy_eV": -2.29, "lengths_Å": {"Mo129–Cl133": 4.58, "Mo129–Pt97": 2.47, "Cl133–Pt79": 3.7}, "height_of_its_Mo_above_the_undisturbed_layer's_highest_heavy_atom_Å": -0.4, "bonded_neighbours_Å": {"Pt79": "9 Pt at 2.74 to 2.80", "Pt97": "Mo129 2.47, 9 Pt at 2.72 to 2.87", "Mo129": "O131 1.69, O130 1.71, Cl132 2.32, Pt97 2.47, Pt96 3.19", "Cl133": "Pt82 2.32"}, "bader_charges_e": {"Pt79": -0.02, "Pt97": -0.28, "Mo129": 2.26, "Cl133": -0.45}, "work_function_eV": 4.7, "dipole_e_Å": 1.04}]}, {"sort": "the reaction of a pose as DFT relaxed it", "equation": "MoO₂Cl₂ → its products* (Mo–Cl parted)", "outcome": "A pose that the learned potential had reached from the gas, with springs keeping the precursor whole, reacted as DFT relaxed it. No barrier before that pose was searched for.", "values": [{"quantity": "reaction energy with all the products on the surface, from the layer and the gas apart", "eV": {"r²SCAN+rVV10": -2.25, "optB88-vdW": -1.98, "rev-vdW-DF2": -1.82}, "agreement": "The slab's 3 methods with dispersion agree on the sign, and span 0.43 eV, or 19% of r²SCAN+rVV10's value."}], "states": [{"state": "the products on the surface", "energy_eV": -2.25, "height_of_its_Mo_above_the_undisturbed_layer's_highest_heavy_atom_Å": -0.3, "bonded_neighbours_Å": {"Mo129": "O130 1.69, O131 1.74, Cl133 2.33, Cl132 2.78, Pt77 2.44"}, "bader_charges_e": {"Mo129": 2.29}, "work_function_eV": 4.53, "dipole_e_Å": 1.2}], "positions_Å": {"the products on the surface": "Pt77 1.43 3.95 12.97; Pt79 2.83 1.52 12.86; Mo129 1.34 3.95 15.41; O130 0.17 2.89 15.99; O131 0.62 5.51 15.69; Cl132 2.83 1.61 15.20; Cl133 3.20 4.39 16.76"}}], "not_searched": ["No further reaction was searched, since in the learned potential the precursor reacts freely with the face itself."], "rates": {"celsius": [250, 400, 550], "gas_pressure_Pa": 10, "log10_collisions_with_a_site_per_second": [4.2, 4.2, 4.1], "the_whole_molecule": {"vibrations": "estimated", "entropy_of_adsorption_J_per_mol_K_at_400_C_and_1_bar": -181, "desorption": {"log10_prefactor_per_second_at_400_C": 17.4, "arrhenius_activation_energy_eV_at_400_C": {"r²SCAN+rVV10": 2.0, "rev-vdW-DF2": 1.56, "optB88-vdW": 1.67}, "log10_rate_constant_per_second": {"r²SCAN+rVV10": [-1.9, 2.4, 5.1], "rev-vdW-DF2": [2.4, 5.7, 7.8], "optB88-vdW": [1.3, 4.9, 7.1], "spread": [4.3, 3.3, 2.7]}}, "log10_share_of_sites_taken_if_it_did_not_react": {"r²SCAN+rVV10": [0.0, 0.0, -1.0], "rev-vdW-DF2": [0.0, -1.6, -3.7], "optB88-vdW": [0.0, -0.8, -3.0], "spread": [0.0, 1.6, 2.7]}}, "reactions": [{"equation": "MoO₂Cl₂ → MoO₂Cl* + Cl*", "note": "By r²SCAN+rVV10 at 250 °C its product mostly falls back, so its rate rests on the assumed further step, and would be higher if that is quicker, as when its parts move apart on the metal or one of them desorbs.", "vibrations": "from the clean face and estimated", "over_its_transition_state_from_the_bound_molecule": {"log10_prefactor_per_second_at_400_C": 13.2, "arrhenius_activation_energy_eV_at_400_C": {"r²SCAN+rVV10": 0.23, "rev-vdW-DF2": 0.27, "optB88-vdW": 0.28}, "log10_rate_constant_per_second": {"r²SCAN+rVV10": [11.0, 11.5, 11.8], "rev-vdW-DF2": [10.7, 11.2, 11.6], "optB88-vdW": [10.5, 11.1, 11.5], "spread": [0.5, 0.4, 0.3]}}, "log10_reverse_rate_constant_per_second": {"r²SCAN+rVV10": [9.1, 9.9, 10.4], "rev-vdW-DF2": [8.3, 9.3, 9.9], "optB88-vdW": [7.8, 8.9, 9.6], "spread": [1.3, 1.0, 0.8]}, "log10_rate_of_first_reaching_its_product_per_site_per_second": {"r²SCAN+rVV10": [4.2, 4.2, 4.1], "rev-vdW-DF2": [4.2, 4.2, 4.1], "optB88-vdW": [4.2, 4.2, 4.1], "spread": [0.0, 0.0, 0.0]}, "log10_rate_per_site_per_second_if_it_were_the_only_reaction": {"r²SCAN+rVV10": [1.9, 1.6, 0.4], "rev-vdW-DF2": [2.4, 0.4, -2.0], "optB88-vdW": [2.7, 1.4, -1.1], "spread": [0.8, 1.2, 2.4]}}, {"equation": "MoO₂Cl₂ → its products* (Mo–Cl parted)", "note": "No barrier was found on the path to its product. By r²SCAN+rVV10 at 400 °C its product mostly falls back, so its rate rests on the assumed further step, and would be higher if that is quicker.", "vibrations": "estimated", "log10_rate_of_first_reaching_its_product_per_site_per_second": {"r²SCAN+rVV10": [4.2, 4.2, 4.1], "rev-vdW-DF2": [4.2, 4.2, 4.1], "optB88-vdW": [4.2, 4.2, 4.1], "spread": [0.0, 0.0, 0.0]}, "log10_rate_per_site_per_second_if_it_were_the_only_reaction": {"r²SCAN+rVV10": [4.2, 3.1, 0.2], "rev-vdW-DF2": [3.5, -0.1, -2.4], "optB88-vdW": [4.2, 1.1, -1.5], "spread": [0.7, 3.2, 2.6]}}]}}, "run_times": ["annealing of the layer with the learned potential PET-MAD and D3(BJ), 2 runs (128 to 142 atoms): 347 to 363 s each on 16 vCPUs (Intel Xeon).", "search for the precursor's poses on the layer with the learned potential PET-MAD and D3(BJ), 2 runs (133 to 147 atoms): 866 to 978 s each on 16 vCPUs (AMD EPYC).", "search for the precursor's reaction in the layer with the learned potential PET-MAD and D3(BJ), 2 runs (133 to 147 atoms): 1,198 to 2,524 s each on 16 vCPUs (AMD EPYC, Intel Xeon).", "r²SCAN+rVV10 relaxation of a molecule in the DFT code, with the learned potential PET-MAD choosing the steps (5 atoms): 22 s on 8 vCPUs (AMD EPYC).", "r²SCAN+rVV10 single point of a molecule in the DFT code, with a search for lower electronic states (5 atoms): 30 s on 8 vCPUs (AMD EPYC).", "r²SCAN+rVV10 relaxation, with the learned potential PET-MAD choosing the steps, 12 runs (128 to 147 atoms): 98 to 885 s each on 16 vCPUs (AMD EPYC, Intel Xeon).", "anneals by molecular dynamics, and relaxations with a learned potential, and not DFT, 6 runs (133 to 147 atoms): 112 to 202 s each on one shared H100.", "r²SCAN+rVV10 single point, with a search for lower electronic states, 9 runs (128 to 147 atoms): 1,588 to 6,684 s each on 16 vCPUs (AMD EPYC, Intel Xeon).", "r²SCAN+rVV10 search for a saddle in the DFT code, with the learned potential PET-MAD choosing the steps, 3 runs (133 to 147 atoms): 1,074 to 1,807 s each on 16 vCPUs (AMD EPYC, Intel Xeon).", "rev-vdW-DF2 single point, with a search for lower electronic states, 9 runs (128 to 147 atoms): 1,042 to 3,631 s each on 16 vCPUs (AMD EPYC, Intel Xeon).", "optB88-vdW single point, with a search for lower electronic states, 9 runs (128 to 147 atoms): 936 to 3,218 s each on 16 vCPUs (AMD EPYC, Intel Xeon).", "rev-vdW-DF2 single point of a molecule in the DFT code, with a search for lower electronic states (5 atoms): 27 s on 8 vCPUs (AMD EPYC).", "optB88-vdW single point of a molecule in the DFT code, with a search for lower electronic states (5 atoms): 28 s on 8 vCPUs (AMD EPYC)."]}